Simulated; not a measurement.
{"property": "hyperfine couplings of a paramagnetic defect, as ESR and ENDOR would see them", "host": "hafnon, HfSiO₄", "formula": "HfSiO4", "defect": "La on a site of Hf next to Y on a site of Hf", "symbol": "La_Hf–Y_Hf", "charge": 1, "spin_S": "3/2", "method": "Every coupling is calculated by DFT, and not measured, in the plane-wave PAW program VASP 6.6.1 (a patched build), with the tensors as in Szász, Hornos, Marsman and Gali (Phys. Rev. B 88, 075202). Each is under its method's name: the screened hybrid HSE06; DD-PBE0, an unscreened hybrid with a share of 1/ε∞ = 0.269 of exact exchange (with ε∞ from r²SCAN in our DFT code); the meta-GGA r²SCAN; or the GGA PBEsol. With less exact exchange a trapped carrier tends to spread further. The cell has 180 sites, on r²SCAN's lattice from our DFT code, with the Γ point alone, a cutoff of 400 eV and the PAW files Hf_sv, La_GW, O, Si_GW and Y_sv. The starting structure and the spin came from an earlier search over sites, shapes and spins, in r²SCAN and HSE06 in our DFT code. HSE06 relaxed it at that spin, aiming at forces under 0.05 eV/Å. Each method was then made self-consistent at that one structure and spin, from HSE06's orbitals. The contact term includes VASP's perturbative term for the core's polarisation at O, which VASP finds with a GGA's potential in every method. It leaves out the frozen core's polarisation at Hf, La, Si and Y. No quadrupole coupling is given for La and Hf, as the field gradient there depends too much on the PAW file or on spin–orbit coupling. No zero-field splitting is given, since this method can't give one for spins on heavier atoms or on separate anions. The calculation is scalar-relativistic, with no spin–orbit coupling, and so has no g shift and no orbital term. It has no vibrations either. Nuclear spins, moments and abundances are from EasySpin's table, after Stone (IAEA INDC(NDS)-0658 and 0650).", "lab_check": "For nuclei other than transition-metal guests' own, the method passed its check against 73 measured couplings of 45 centres: HSE06's median error in a coupling's size was 7%, with 65 within 30%. DD-PBE0's was 7%, r²SCAN's 10% and PBEsol's 19%. HSE06's median error in 16 measured quadrupole couplings' sizes was 8%, and 58 of 71 centres had the point group of their source's model. Signs weren't checked, and many of the measured values were read from abstracts or from others' tables. Another 8 measured centres have no finished calculation.", "known_error": "In tests in HSE06 on a few centres, the largest coupling of the atom with the most spin changed by up to 7% in a cell twice as large (5 centres, in SiC, AlN, Si₃N₄ and HfO₂), by up to 3% with a higher cutoff and finer grids (9 centres), and by under 1% when relaxed further (10). In the first two of those tests, weaker couplings changed by up to 11% and 6%. All of those were at the Γ point. For five more centres in smaller cells of InGaZnO₄, In₂O₃ and ZnO, three of them at a mean-value point, the higher cutoff and finer grids changed none by over 4%. In narrower gaps the spin reaches further, and the errors are larger: for Se⁺ in Si, in PBEsol, 512 sites on a mesh changed the nearest Si's coupling by about 20%, and a weaker one by over a factor of two. Each PAW file was tested on a few small radicals or free ions, against all-electron X2C in PySCF in the same functional, with the coupling's operator by our own code. Each isotope below has VASP's error in a for the worst test with s-like spin, and for the worst with pure p or d spin, whose a comes from polarisation alone, where there was such a test. Those errors are percentages of the all-electron HSE06 value, and a positive one lies on the side away from zero. With p or d spin, much of r²SCAN's and PBEsol's difference from HSE06 in a is this error in the core's treatment, so b and the atoms' spins compare the functionals more fairly. The field gradients weren't tested in that way. Quadrupole couplings of B, Zn, Ga, Ge and In may be somewhat off. Searching 61 defects again, with three times the random moves, found a lower state at 7 of their 183 stable charges (4%).", "definitions": "Couplings are for H = S·A·I, with the state's whole spin S, and include the sign of the isotope's magnetic moment. The isotropic part a is the contact term. The axial part b is half of the dipolar principal value of largest size, so an axial tensor has a + 2b along its axis and a − b across it. At g = 2, 28.0 MHz splits a line by 1 mT. Vzz is the electric field gradient's principal value of largest size, and η is |Vxx − Vyy|/|Vzz|. In the methods other than HSE06, b and Vzz are from the principal values whose axes lie nearest to HSE06's. An atom's spin is the net spin, in electrons, of all the space that is nearer to it than to any other atom, so a vacancy's is shared among its neighbours. The parts by angular momentum are those within its PAW sphere, which misses much of a diffuse orbital and can take in some of a neighbour's. Places are in Å from the defect's middle. They and the axes are in the Cartesian frame of the primitive cell below. A small v is a vacancy.", "notes": ["The atom with the most spin lies 4.8 Å from the defect, so the defect's images in the next cells may have helped to set its place."], "structure_in_HSE06": {"in_words": "One La lies on an 8-fold site of Hf, with 8 O at 2.30 to 2.55 Å. One Y lies on an 8-fold site of Hf, with 8 O at 2.16 to 2.68 Å. Those two atoms are 3.69 Å apart.", "atoms_as_element_x_y_z_spin": ["La -1.68 0.04 0.77 0.02", "Y 1.68 -0.04 -0.77 -0.01", "O 3.81 -0.03 -1.07 0.01", "O 1.60 -2.20 -0.34 0.00", "O 0.64 -0.07 1.20 0.09", "O 1.53 2.16 -0.35 0.00", "O -0.47 0.18 -1.47 0.53", "O -3.95 -0.02 1.15 0.01", "O -1.67 -2.24 0.37 0.00", "O 1.45 1.19 -2.73 0.33", "O 1.60 -1.32 -2.75 0.00", "O -1.70 1.24 2.87 0.01", "O -1.68 2.44 0.45 0.09", "O -1.70 -1.31 2.82 0.01", "O -3.00 -0.02 -1.30 0.04", "O 3.07 0.18 1.51 0.51", "O 4.80 1.14 2.67 0.37", "O -1.95 4.79 -0.01 0.57", "O -2.86 6.51 -1.14 0.31"]}, "spin_on_all_atoms_by_element": {"HSE06": {"Hf": -0.04, "La": 0.02, "O": 3.08, "Si": -0.04, "Y": -0.01}, "DD-PBE0": {"Hf": -0.04, "La": 0.02, "O": 3.08, "Si": -0.04, "Y": -0.01}, "r²SCAN": {"Hf": -0.05, "La": 0.02, "O": 3.08, "Si": -0.05, "Y": -0.01}, "PBEsol": {"Hf": -0.04, "La": 0.02, "O": 3.05, "Si": -0.03, "Y": 0.0}}, "isotopes": {"¹³⁹La": {"I": "7/2", "γ/2π_MHz/T": 6.061, "Q_barn": 0.2, "natural_abundance_percent": 99.91, "tests_on_radicals": {"with pure d spin": "none", "with s-like spin": {"all_electron_a_in_HSE06_MHz": 2920, "VASP's_error_percent": {"HSE06": -8, "r²SCAN": -11, "PBEsol": -17}}, "VASP's_error_in_b_in_HSE06_percent": -2}}, "⁸⁹Y": {"I": "1/2", "γ/2π_MHz/T": -2.095, "natural_abundance_percent": 100.0, "tests_on_radicals": {"with pure d spin": "none", "with s-like spin": {"all_electron_a_in_HSE06_MHz": -782, "VASP's_error_percent": {"HSE06": 3, "r²SCAN": 4, "PBEsol": 3}}, "VASP's_error_in_b_in_HSE06_percent": 8}}, "¹⁷O": {"I": "5/2", "γ/2π_MHz/T": -5.774, "Q_barn": -0.0256, "natural_abundance_percent": 0.038, "tests_on_radicals": {"with s-like spin": {"all_electron_a_in_HSE06_MHz": -275, "VASP's_error_percent": {"HSE06": 3, "r²SCAN": 15, "PBEsol": 6}}, "with pure p spin": {"all_electron_a_in_HSE06_MHz": -58.8, "VASP's_error_percent": {"HSE06": 5, "r²SCAN": 69, "PBEsol": 19}}, "VASP's_error_in_b_in_HSE06_percent": 2}}, "²⁹Si": {"I": "1/2", "γ/2π_MHz/T": -8.465, "natural_abundance_percent": 4.6832, "tests_on_radicals": {"with s-like spin": {"all_electron_a_in_HSE06_MHz": -416, "VASP's_error_percent": {"HSE06": 1, "r²SCAN": -5, "PBEsol": 2}}, "with pure p spin": {"all_electron_a_in_HSE06_MHz": -145, "VASP's_error_percent": {"HSE06": 3, "r²SCAN": -15, "PBEsol": 8}}, "VASP's_error_in_b_in_HSE06_percent": -1}}, "¹⁷⁷Hf": {"I": "7/2", "γ/2π_MHz/T": 1.728, "Q_barn": 3.37, "natural_abundance_percent": 18.6, "tests_on_radicals": {"with pure d spin": "none", "with s-like spin": {"all_electron_a_in_HSE06_MHz": 511, "VASP's_error_percent": {"HSE06": 10, "r²SCAN": 10, "PBEsol": 12}}, "VASP's_error_in_b_in_HSE06_percent": -7}}}, "about_the_shells": "No symmetry was imposed on the runs. The approximate point group has those of the crystal's operations that keep the nearby atoms within 0.07 Å (0.2 Å in a flexible network, if its bonds match), and the main spins and their couplings within 15%, in HSE06 or on a mesh if one was run. Spins and tensors are averaged over it, since the supercell and its k-point often have less symmetry than the defect. Where they split like nuclei by more than that, the group found is too low. A shell is the nuclei of one element that lie about as far from the defect's middle and whose principal values match within about 5% of the largest, by symmetry or by chance. Its values are their mean, and its place, neighbours and axis are those of one of them. Only the defect's own atoms, those with the most spin and the most strongly coupled are given, and none that lies nearly as close to the defect's image in the next cell. The values are for one frozen structure, whose spin can be gathered on fewer atoms than ESR finds. A real centre that hops or tunnels between like distortions shows their average, and one on another of the host's sites may differ.", "approximate_point_group": "C1", "shells": [{"nucleus": "¹³⁹La", "count": 1, "role": "the defect's own", "place_Å": "-1.68 0.04 0.77", "from_the_nearest_atom_with_the_most_spin_Å": 4.83, "neighbours": "8 O at 2.30 to 2.55 Å", "spin_on_each_atom": {"HSE06": 0.017, "DD-PBE0": 0.017, "r²SCAN": 0.02, "PBEsol": 0.023}, "spin_in_its_sphere_in_HSE06": {"s": 0.002, "p": 0.016, "d": -0.001, "f": 0.002}, "isotropic_a_MHz": {"HSE06": 2.2, "DD-PBE0": 2.92, "r²SCAN": 10.5, "PBEsol": -0.04}, "axial_b_MHz": {"HSE06": 6.5, "DD-PBE0": 6.49, "r²SCAN": 6.46, "PBEsol": 6.35}, "principal_values_in_HSE06_MHz": [15.2, -6.29, -2.32], "axis_of_b_in_HSE06": "0.83 -0.01 -0.55"}, {"nucleus": "⁸⁹Y", "count": 1, "role": "the defect's own", "place_Å": "1.68 -0.04 -0.77", "from_the_nearest_atom_with_the_most_spin_Å": 6.08, "neighbours": "8 O at 2.16 to 2.68 Å", "spin_on_each_atom": {"HSE06": -0.009, "DD-PBE0": -0.009, "r²SCAN": -0.007, "PBEsol": -0.004}, "spin_in_its_sphere_in_HSE06": {"s": -0.002, "p": -0.005, "d": -0.012, "f": 0.001}, "isotropic_a_MHz": {"HSE06": 3.49, "DD-PBE0": 3.55, "r²SCAN": 2.79, "PBEsol": 2.03}, "axial_b_MHz": {"HSE06": -0.18, "DD-PBE0": -0.18, "r²SCAN": -0.22, "PBEsol": -0.29}, "principal_values_in_HSE06_MHz": [3.73, 3.61, 3.12], "axis_of_b_in_HSE06": "0.98 0.12 0.18"}, {"nucleus": "¹⁷O", "count": 1, "role": "the one with the most spin in HSE06", "place_Å": "-1.95 4.79 -0.01", "neighbours": "1 Si at 1.65 Å and 1 Hf at 2.09 Å", "spin_on_each_atom": {"HSE06": 0.575, "DD-PBE0": 0.586, "r²SCAN": 0.507, "PBEsol": 0.437}, "spin_in_its_sphere_in_HSE06": {"s": 0.011, "p": 0.492}, "isotropic_a_MHz": {"HSE06": -18.8, "DD-PBE0": -19.2, "r²SCAN": -26.4, "PBEsol": -10.3}, "core's_part_of_a_in_HSE06_MHz": 26.5, "axial_b_MHz": {"HSE06": -31.3, "DD-PBE0": -32.0, "r²SCAN": -27.8, "PBEsol": -23.0}, "principal_values_in_HSE06_MHz": [-81.5, 12.7, 12.4], "axis_of_b_in_HSE06": "0.40 -0.59 0.70", "quadrupole_coupling_eQVzz/h_MHz": {"HSE06": -9.53, "DD-PBE0": -9.8, "r²SCAN": -7.95, "PBEsol": -6.28}, "η_in_HSE06": 0.77}, {"nucleus": "¹⁷O", "count": 1, "place_Å": "3.07 0.18 1.51", "from_the_nearest_atom_with_the_most_spin_Å": 6.98, "neighbours": "1 Si at 1.66 Å, 1 Hf at 2.11 Å and 1 Y at 2.68 Å", "spin_on_each_atom": {"HSE06": 0.51, "DD-PBE0": 0.52, "r²SCAN": 0.438, "PBEsol": 0.368}, "spin_in_its_sphere_in_HSE06": {"s": 0.011, "p": 0.436}, "isotropic_a_MHz": {"HSE06": -18.6, "DD-PBE0": -19.1, "r²SCAN": -23.7, "PBEsol": -9.5}, "core's_part_of_a_in_HSE06_MHz": 23.4, "axial_b_MHz": {"HSE06": -27.7, "DD-PBE0": -28.3, "r²SCAN": -23.8, "PBEsol": -19.0}, "principal_values_in_HSE06_MHz": [-74.1, 9.3, 8.94], "axis_of_b_in_HSE06": "0.60 0.46 0.66", "quadrupole_coupling_eQVzz/h_MHz": {"HSE06": -8.55, "DD-PBE0": -8.79, "r²SCAN": -6.83, "PBEsol": -5.14}, "η_in_HSE06": 0.84}, {"nucleus": "¹⁷O", "count": 1, "place_Å": "-0.47 0.18 -1.47", "from_the_nearest_atom_with_the_most_spin_Å": 5.05, "neighbours": "1 Si at 1.65 Å, 1 Y at 2.27 Å and 1 La at 2.55 Å", "spin_on_each_atom": {"HSE06": 0.53, "DD-PBE0": 0.549, "r²SCAN": 0.404, "PBEsol": 0.322}, "spin_in_its_sphere_in_HSE06": {"s": 0.01, "p": 0.445}, "isotropic_a_MHz": {"HSE06": -17.7, "DD-PBE0": -18.4, "r²SCAN": -20.1, "PBEsol": -7.79}, "core's_part_of_a_in_HSE06_MHz": 23.5, "axial_b_MHz": {"HSE06": -27.8, "DD-PBE0": -28.8, "r²SCAN": -20.7, "PBEsol": -14.5}, "principal_values_in_HSE06_MHz": [-73.3, 10.4, 9.79], "axis_of_b_in_HSE06": "-0.51 -0.54 0.67", "quadrupole_coupling_eQVzz/h_MHz": {"HSE06": -9.23, "DD-PBE0": -9.65, "r²SCAN": -6.24, "PBEsol": -3.97}, "η_in_HSE06": 0.62}, {"nucleus": "¹⁷O", "count": 1, "place_Å": "4.80 1.14 2.67", "from_the_nearest_atom_with_the_most_spin_Å": 8.13, "neighbours": "1 Si at 1.66 Å and 2 Hf at 2.20 to 2.29 Å", "spin_on_each_atom": {"HSE06": 0.371, "DD-PBE0": 0.373, "r²SCAN": 0.336, "PBEsol": 0.291}, "spin_in_its_sphere_in_HSE06": {"s": 0.009, "p": 0.32}, "isotropic_a_MHz": {"HSE06": -17.8, "DD-PBE0": -18.3, "r²SCAN": -20.7, "PBEsol": -9.94}, "core's_part_of_a_in_HSE06_MHz": 17.4, "axial_b_MHz": {"HSE06": -20.6, "DD-PBE0": -20.7, "r²SCAN": -18.4, "PBEsol": -15.3}, "principal_values_in_HSE06_MHz": [-58.9, 2.97, 2.49], "axis_of_b_in_HSE06": "0.86 0.31 0.41", "quadrupole_coupling_eQVzz/h_MHz": {"HSE06": -4.68, "DD-PBE0": -4.74, "r²SCAN": -3.79, "PBEsol": -2.69}, "η_in_HSE06": 0.95}, {"nucleus": "²⁹Si", "count": 1, "place_Å": "-1.76 3.37 -0.84", "from_the_nearest_atom_with_the_most_spin_Å": 1.65, "neighbours": "4 O at 1.60 to 1.65 Å", "spin_on_each_atom": {"HSE06": -0.009, "DD-PBE0": -0.009, "r²SCAN": -0.01, "PBEsol": -0.006}, "spin_in_its_sphere_in_HSE06": {"s": -0.003, "p": -0.007}, "isotropic_a_MHz": {"HSE06": 8.55, "DD-PBE0": 8.69, "r²SCAN": 8.3, "PBEsol": 6.7}, "axial_b_MHz": {"HSE06": -0.36, "DD-PBE0": -0.37, "r²SCAN": -0.27, "PBEsol": -0.26}, "principal_values_in_HSE06_MHz": [9.06, 8.78, 7.82], "axis_of_b_in_HSE06": "-0.18 0.90 0.39"}, {"nucleus": "¹⁷⁷Hf", "count": 1, "place_Å": "5.02 -0.06 0.73", "from_the_nearest_atom_with_the_most_spin_Å": 8.52, "neighbours": "8 O at 2.04 to 2.30 Å", "spin_on_each_atom": {"HSE06": -0.013, "DD-PBE0": -0.013, "r²SCAN": -0.011, "PBEsol": -0.008}, "spin_in_its_sphere_in_HSE06": {"s": -0.001, "p": -0.001, "d": -0.012}, "isotropic_a_MHz": {"HSE06": -6.05, "DD-PBE0": -6.23, "r²SCAN": -5.03, "PBEsol": -3.77}, "axial_b_MHz": {"HSE06": -0.24, "DD-PBE0": -0.25, "r²SCAN": -0.22, "PBEsol": -0.19}, "principal_values_in_HSE06_MHz": [-6.53, -5.87, -5.74], "axis_of_b_in_HSE06": "-0.48 0.41 0.77"}], "agreement_between_methods": {"about": "Each is against HSE06. The overlap is 1 − Σ|s − s′|/Σ(|s| + |s′|) over all atoms, and is 1 where their spins are the same. The counts and the mean are over the shells above that have a principal value of 5 MHz or more in HSE06, and the mean is of the changes' sizes, in the principal value whose axis lies nearest to that of HSE06's largest. DD-PBE0 has nearly HSE06's share of exact exchange in this host, so their agreement is little test.", "DD-PBE0": {"overlap_of_the_atoms'_spins": 0.99, "shells_with_the_same_sign_of_a": "7 of 7", "same_strongest_shell": true, "mean_change_in_the_largest_principal_value_percent": 3}, "r²SCAN": {"overlap_of_the_atoms'_spins": 0.89, "shells_with_the_same_sign_of_a": "7 of 7", "same_strongest_shell": true, "mean_change_in_the_largest_principal_value_percent": 14}, "PBEsol": {"overlap_of_the_atoms'_spins": 0.78, "shells_with_the_same_sign_of_a": "6 of 7", "same_strongest_shell": true, "mean_change_in_the_largest_principal_value_percent": 32}}, "host_crystal": {"space_group": "I4_1/amd", "primitive_cell_Å": ["3.2906 3.2906 2.9854", "-3.2906 -3.2906 2.9854", "3.2906 -3.2906 -2.9854"], "supercell_matrix": [[3, 1, 1], [-1, 0, 2], [-2, -3, -2]], "nearest_image_Å": 13.7}, "run_times": ["a rough start in PBEsol or PBEsol+U, an HSE06 relaxation, and the couplings in HSE06 and then in the three other methods, in VASP (180 atoms): 31,630 s on 16 vCPUs (Intel Xeon)."]}